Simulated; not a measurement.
{"series": "Ions by the loss of H from MH2(PH3), in the gas", "what_changes": "the central atom, M", "about": "These values are gathered from the members' own records, and the series may have further members that aren't given here. A pair of members is compared in the methods that have both. The methods disagree on it if two put it in opposite orders, each by more than any stated margin, and it's otherwise too close to tell if one is within that margin. Signs are counted likewise. A percentage is null where the mean size is within the margin. Agreement between methods doesn't show that they're right.", "quantities": [{"quantity": "the threshold at 0 K of dissociative attachment, with the electron on what is lost, in eV"}, {"quantity": "the threshold at 0 K of dissociative ionisation, in eV", "methods_and_checks": ["A threshold is the least energy that an electron has to bring for the parts at rest, with no barrier or resonance calculated, and a negative one means that the step gives out energy. Single points in PySCF, in a triple-zeta basis with diffuse functions (quadruple zeta for CCSD(T)), on ωB97X-D3(BJ) structures, with a shared spin–orbit shift and, unless the value is vertical, zero-point energy. A member may never have been made. Each ion has the lowest form that any start reached. Other isomers weren't searched for, and may lie lower. The check that follows covers only the members that are marked as within it. On 16 measured thresholds of dissociative ionisation (of halomethanes, three hydrides and three carbonyls), ωB97M-V is off by a mean of 0.25 eV (2.1%), which passes the limit of 3% that was set beforehand, as do its trends."], "members": [{"member": "e⁻ + BH2(PH3) → BH(PH3)⁺ + H + 2 e⁻", "ωB97M-V": 11.22, "PBE0-D3(BJ)": 11.21, "r²SCAN-D4": 11.28, "B2GP-PLYP-D3(BJ)": 11.05, "CCSD(T)": 11.18}, {"member": "e⁻ + AlH2(PH3) → AlH(PH3)⁺ + H + 2 e⁻", "ωB97M-V": 9.26, "PBE0-D3(BJ)": 9.27, "r²SCAN-D4": 9.39, "B2GP-PLYP-D3(BJ)": 9.18, "CCSD(T)": 9.36}, {"member": "e⁻ + GaH2(PH3) → GaH(PH3)⁺ + H + 2 e⁻", "ωB97M-V": 9.19, "PBE0-D3(BJ)": 9.15, "r²SCAN-D4": 9.31, "B2GP-PLYP-D3(BJ)": 9.09, "CCSD(T)": 9.28}, {"member": "e⁻ + SiH2(PH3) → SiH(PH3)⁺ + H + 2 e⁻", "B2GP-PLYP-D3(BJ)": 9.95}, {"member": "e⁻ + GeH2(PH3) → GeH(PH3)⁺ + H + 2 e⁻", "ωB97M-V": 9.6, "PBE0-D3(BJ)": 9.63, "r²SCAN-D4": 9.81, "B2GP-PLYP-D3(BJ)": 9.54, "CCSD(T)": 9.7}, {"member": "e⁻ + SnH2(PH3) → SnH(PH3)⁺ + H + 2 e⁻", "ωB97M-V": 9.07, "PBE0-D3(BJ)": 9.02, "r²SCAN-D4": 9.16, "B2GP-PLYP-D3(BJ)": 8.93, "CCSD(T)": 9.09}]}, {"quantity": "the threshold at 0 K of dissociative attachment, with the electron on what remains, in eV"}]}